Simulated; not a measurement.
{"formula": "NbNiP2", "space_group": "Pnma", "property": "plasma frequency and Fermi velocity", "method": {"name": "r²SCAN", "program": "The DFT code and BoltzTraP2 26.3.1", "known_error": "In our tests on 28 metals, its plasma frequencies missed the measured ones by 13% in the median and were mostly too high, most of all in the magnets Fe and FeSn, at 1.7 and 2.6 times the measured."}, "notes": ["BoltzTraP2 interpolated the bands from 1118 irreducible k-points. The sums over the Fermi surface are at 300 K, without spin–orbit coupling. The plasma frequency is Drude's, unscreened. All electrons are taken to have one mean free path λ, which isn't calculated. Correlations that make electrons heavier are left out.", "The remaining notes are on the crystal's structure and ground state.", "A real form can lie above another if it is made at high pressure or temperature. DFT can also misrank two forms, as r²SCAN puts rutile above anatase, and hcp Co above bcc."], "caution": "The crystal's structure or ground state is in some doubt; see the notes after the results.", "structure": {"cell": {"a": 5.393, "b": 3.339, "c": 12.187}, "sites": [["Nb", "4c", 0.0142, 0.25, 0.1702], ["Ni", "4c", 0.017, 0.25, 0.4147], ["P", "4c", 0.1375, 0.25, 0.6901], ["P", "4c", 0.1949, 0.25, 0.9633]], "relaxed_in": "r²SCAN", "starting_structure": "a measured one from the Crystallography Open Database"}, "values": {"plasma_frequency_eV": 2.74, "rms_fermi_velocity_1e5_m_per_s": 3.65, "resistivity_times_mean_free_path_1e-16_ohm_m2": 26.2, "lowest_plasma_frequency_eV": 2.42, "highest_plasma_frequency_eV": 3.03, "resistivity_times_mean_free_path_along_best_axis_1e-16_ohm_m2": 22.6, "resistivity_times_mean_free_path_along_worst_axis_1e-16_ohm_m2": 31.4}, "ground_state": {"method": "r²SCAN", "program": "dft", "energy_above_hull_meV_per_atom": 11, "magnetic_order": "none"}, "notes_on_the_results": {"notes": ["The plasma frequency is 3.03 eV along a, 2.75 along b and 2.42 along c, with a root mean square of 2.74.", "The resistivity times λ is 22.6 × 10⁻¹⁶ Ω m² along a, 25.9 along b and 31.4 along c, with a harmonic mean of 26.2.", "The remaining notes are on the crystal's structure and ground state.", "The crystal lies 11 meV per atom above another structure of this formula, one built by analogy with a form of WNiP₂, in space group P6_3/mmc."]}, "run_times": {"this_property": ["r²SCAN single point with band energies, 8 runs (16 atoms, 216 k-points): from 7 s (bands at 72 k-points) to 73 s (bands at 559 k-points) on 16 vCPUs, summing to 5.1 min.", "BoltzTraP2, band interpolation and Boltzmann transport, 4 runs (16 atoms, 8 bands): from 4 s (72 irreducible k-points) to 11 s (1,118 irreducible k-points) on 4 vCPUs (AMD EPYC), summing to 26 s.", "Together these used 83 vCPU-minutes."]}}